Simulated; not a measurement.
{"formula": "Ag6Au", "space_group": "R-3m", "property": "vacancy", "of": {"defect": "Au vacancy", "charge": 0}, "method": {"name": "r²SCAN supercell, relaxed in a fixed cell", "program": "dft", "known_error": "In 25 pure metals the vacancy's energy was 0.3 eV from the measured one on average and up to 1.1 eV off; no alloy or metallic compound was checked, and of magnetic compounds only two oxides, whose O vacancies were 0.3 and 0.9 eV too high."}, "notes": ["It is in a supercell of 49 atoms that repeats every 9.7 Å.", "In the compound the chemical potential of Au is at most its element's, and wherever it is lower, the vacancy costs less by as much.", "The values leave out spin–orbit coupling."], "structure": {"cell": {"a": 4.621, "c": 19.82}, "sites": [["Ag", "6c", 0, 0, 0.1425], ["Ag", "6c", 0, 0, 0.2853], ["Ag", "6c", 0, 0, 0.4289], ["Au", "3a", 0, 0, 0]], "relaxed_in": "r²SCAN", "starting_structure": "a calculated one from the Alexandria database"}, "values": {"formation_energy_with_its_atom_put_in_its_element_eV": 0.79, "the_same_with_no_atom_moved_eV": 1.08, "element_as": "fcc Au (space group Fm-3m)", "change_of_net_moment_muB": 0.0}, "ground_state": {"method": "r²SCAN", "program": "dft", "energy_above_hull_meV_per_atom": 35, "magnetic_order": "none"}, "notes_on_the_results": {"notes": ["Relaxing moves the nearest atoms: 14 Ag by between 0.33 Å inwards and 0.12 Å outwards.", "A learned potential (PET-OMat) gave DFT its first guess, and found no other low minimum by pushing the atoms around this vacancy. From the undistorted crystal, DFT reached the same energy."]}, "run_times": {"this_property": ["The learned potential PET-OMat, relaxations of a supercell with a vacancy (48 atoms, 1 defect position): 30 s on 16 vCPUs (AMD EPYC).", "r²SCAN relaxation in a fixed cell, 3 runs (3×3×3 k-mesh): from 2.5 min (48 atoms, 3 steps) to 4.6 min (48 atoms, 6 steps) on 16 vCPUs (AMD EPYC), summing to 10 min.", "r²SCAN single point, 6 runs (48 atoms): from 43 s (3×3×3 k-mesh) to 3.8 min (175 k-points) on 16 vCPUs, summing to 13 min.", "r²SCAN single point, 2 runs (7 atoms): 8 s (189 k-points) and 44 s (1,225 k-points) on 4 vCPUs (Intel Xeon).", "Together these used 6.3 vCPU-hours.", "Its runs, timed or not, include those on the perfect crystal, but not any shared ones behind its element's energy."]}}